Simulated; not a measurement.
{"material": "amorphous SiO₂/largely crystalline HfO₂ with an oxide layer of 75% Ca and 25% Li", "family": "dipole layers between amorphous silica and largely crystalline hafnia", "design": {"dopant": "Ca", "codopant": "Li", "share": 25}, "added_cations_1e14_per_cm2": {"Ca": 5.44, "Li": 1.81}, "method": "Learned potentials made this structure. NEP89 quenched the two films, and PET-MAD relaxed them, and then, with every mass set to 25 u, melted the middle of the stack at 5000 K, held it at 3200 K for 4.5 ps, cooled it to 1400 K in 9 ps and then to 100 K, and relaxed it. r²SCAN at 500 eV (PAW, Γ point, dipole correction) then relaxed it for up to 12 steps, towards 0.12 eV/Å. Atoms tagged 0 stayed where the potentials put them, and those tagged 2 moved as one body. The undoped stacks' and crystalline oxides' values were calculated beforehand in the DFT code, with the same PAW files. A threshold shift is the vacuum step of a blank, which is the same stack with a layer of HfO₂, less this stack's.", "check_against_measurements": "This method missed its check: for six elements, differences between mean shifts were 0.32 V off, where 0.25 was allowed and predicting no change gives 0.44. That supports a large change's direction, and not its size. The other quantities are unchecked. No measured shift was compared for Ca. No measured shift was compared for Li.", "limits": "There is no silicon channel, gate metal or fixed charge, and the layer was put at the interface by hand. The potentials have no explicit long-range electrostatics. PET-MAD's energies favour large dipoles more than r²SCAN's do, so it probably exaggerates differences between layers. The slab's free faces can set its gap. The melt's height is fixed by an assumed volume for each oxide, which the added thickness mostly repeats.", "note": "This is one small glass. Its step scatters from glass to glass by 0.6 to 1.2 V, depending on the layer, so only the mean of many is a prediction. A state's shares are as the DFT code divides it among the atoms, and another division would give other shares.", "zero_of_the_shifts": "The blank only adds HfO₂ to HfO₂, which should shift nothing, yet its vacuum step lies 0.26 ± 0.05 V from that of the stack with no layer, for an unknown cause. So the zero of these shifts is unsure by about that much, and those from the blank were mostly more negative than the measured ones.", "threshold_shift_of_all_cells_V": {"mean": -0.834, "standard_error": 0.082, "cells": 124, "mean_from_the_stack_with_no_layer": -0.563}, "r2SCAN": {"vacuum_step_hafnia_less_silica_eV": -0.94, "slab_gap_eV": 3.999, "highest_filled_state_shares": {"O": 0.94, "Si": 0.01, "Hf": 0.02, "Ca": 0.03, "Li": 0.0}, "lowest_empty_state_shares": {"O": 0.39, "Si": 0.0, "Hf": 0.6, "Ca": 0.0, "Li": 0.0}, "threshold_shift_V": 0.393, "largest_force_left_eV_per_angstrom": 0.095, "dopants": {"Ca": {"effective_coordination_number": 4.81, "oxygen_bond_angstrom": 2.33, "share_of_its_oxygens_on_Si": 0.52, "share_of_its_oxygens_on_Hf": 0.7}, "Li": {"effective_coordination_number": 2.16, "oxygen_bond_angstrom": 1.898, "share_of_its_oxygens_on_Si": 0.4, "share_of_its_oxygens_on_Hf": 0.6}}, "Si_O_Si_bridges": 42, "oxygens_on_one_Si": 12, "O_O_bonds": 0}, "structure_from_the_learned_potentials": {"cell_angstrom": [10.5, 10.5, 28.0], "elements": "O O Si Si O O O O O Si O O O Si Si Si O O Si O Si O O Si O Si O Si O O O O O O O Si Si O Si O Si Si Si O O O Si Si O Si O O O O Si O O Si O O O O O O Si O O O O O Si O Hf O O O O Hf Hf Hf O O O O O Hf O Hf O Hf O O O O Hf Hf O O Hf O O O Hf Hf Hf O O O O Hf O O Hf O O Hf Hf O O O O O O O O Hf O Hf O O O O Hf O O O Hf Hf O Hf O O Hf O Ca Ca O O Ca O Ca O Li O O Ca Li O Ca", "tags": "010111000101001111101011001110110110000000100001010000011011101101010011221212221111212121112222121211121222112221121122122111121112122122211212111111111111111", "positions_angstrom": [[4.548, 9.423, 6.091], [9.826, 3.468, 9.146], [1.286, 8.733, 8.7], [0.289, 2.23, 9.603], [6.038, 1.239, 12.415], [3.795, 1.256, 10.72], [8.358, 1.677, 8.261], [8.595, 7.397, 7.555], [8.01, 4.345, 7.366], [3.796, 6.27, 10.052], [7.079, 8.586, 5.602], [9.967, 1.051, 10.354], [4.397, 6.359, 8.478], [4.321, 5.8, 6.982], [3.616, 8.292, 12.251], [4.55, 0.709, 12.141], [9.143, 8.96, 9.782], [9.764, 4.899, 14.392], [9.541, 6.264, 15.287], [0.946, 1.65, 8.243], [9.34, 7.509, 8.991], [2.76, 8.645, 8.013], [6.028, 1.284, 9.53], [5.767, 4.462, 11.372], [8.089, 6.135, 5.375], [7.242, 4.876, 6.022], [4.258, 7.263, 13.306], [4.556, 2.1, 9.58], [3.324, 7.671, 10.735], [6.336, 0.711, 5.119], [5.098, 5.869, 10.914], [10.186, 5.045, 11.181], [6.229, 2.314, 7.159], [4.558, 9.585, 12.0], [1.518, 4.454, 12.746], [0.662, 1.818, 6.632], [0.393, 9.435, 6.025], [3.767, 2.085, 8.093], [6.037, 2.273, 5.561], [2.039, 2.406, 6.057], [8.977, 3.139, 7.83], [6.831, 1.205, 8.159], [10.152, 9.926, 10.632], [0.237, 0.528, 5.726], [6.647, 10.227, 7.538], [4.456, 2.57, 5.42], [3.451, 2.866, 6.676], [8.65, 5.707, 11.275], [1.895, 8.942, 5.584], [1.214, 4.539, 11.135], [9.952, 2.892, 6.548], [6.951, 3.549, 5.05], [3.434, 4.455, 6.958], [9.718, 8.455, 5.432], [8.378, 7.651, 5.967], [5.105, 3.513, 10.145], [1.291, 2.955, 10.645], [3.227, 8.516, 6.439], [10.069, 9.852, 12.207], [0.153, 7.356, 14.823], [3.585, 1.223, 13.329], [3.613, 6.975, 6.111], [7.428, 4.531, 11.252], [2.455, 5.287, 10.35], [6.135, 9.835, 6.041], [8.57, 6.374, 9.789], [0.512, 7.299, 8.877], [2.226, 8.831, 12.971], [0.296, 9.447, 7.638], [5.799, 5.492, 6.415], [0.561, 3.972, 14.045], [1.178, 9.596, 10.071], [1.526, 0.076, 21.421], [5.361, 8.83, 20.942], [9.004, 9.059, 17.661], [0.157, 0.08, 22.894], [1.368, 7.034, 19.326], [9.363, 1.825, 22.521], [1.525, 7.076, 21.42], [9.363, 8.824, 22.524], [1.701, 4.034, 15.123], [5.275, 4.053, 12.832], [4.162, 10.384, 18.831], [0.905, 10.328, 15.032], [5.406, 7.079, 22.9], [1.953, 8.49, 14.98], [8.218, 0.075, 22.949], [5.435, 5.444, 18.794], [2.638, 1.826, 21.137], [10.413, 5.237, 18.777], [3.679, 4.972, 18.088], [1.415, 8.498, 17.217], [0.158, 7.078, 22.894], [8.217, 3.576, 22.948], [4.11, 8.824, 22.525], [6.774, 7.076, 21.426], [3.589, 2.158, 17.89], [0.11, 5.332, 20.936], [10.174, 1.214, 15.549], [7.886, 1.826, 21.137], [2.978, 6.784, 15.648], [9.185, 1.303, 17.42], [7.945, 7.152, 17.516], [1.525, 3.576, 21.42], [5.424, 8.919, 18.862], [8.217, 7.075, 22.95], [5.406, 0.078, 22.898], [7.886, 5.327, 21.137], [4.298, 7.365, 18.34], [5.276, 1.686, 18.719], [7.888, 8.825, 21.138], [5.406, 3.578, 22.9], [4.11, 5.325, 22.526], [9.45, 5.823, 16.871], [1.279, 3.561, 19.325], [4.11, 1.824, 22.527], [7.649, 0.047, 17.044], [6.646, 7.159, 19.322], [0.111, 8.83, 20.937], [5.36, 5.33, 20.942], [6.698, 5.539, 17.298], [0.157, 3.577, 22.892], [2.965, 3.577, 22.948], [8.455, 0.152, 15.2], [8.518, 6.775, 12.423], [0.051, 2.046, 18.795], [6.203, 3.548, 19.205], [6.775, 0.075, 21.426], [6.756, 0.079, 19.199], [9.248, 3.628, 18.732], [8.124, 7.138, 15.335], [2.966, 0.075, 22.948], [2.545, 6.746, 17.605], [0.11, 1.831, 20.935], [2.639, 8.826, 21.134], [6.474, 8.767, 17.06], [9.362, 5.326, 22.522], [6.774, 3.576, 21.426], [5.359, 1.831, 20.942], [2.685, 3.627, 16.872], [4.18, 3.75, 15.626], [2.964, 7.076, 22.947], [0.106, 8.673, 18.791], [2.638, 5.326, 21.135], [1.503, 0.614, 12.822], [5.34, 2.332, 14.416], [1.314, 5.203, 17.355], [3.56, 9.397, 15.677], [8.935, 8.577, 13.617], [1.058, 2.033, 16.939], [3.531, 5.107, 13.94], [0.028, 2.414, 13.931], [7.228, 1.68, 11.177], [0.899, 0.087, 19.163], [9.323, 6.981, 19.05], [5.093, 7.83, 15.338], [7.603, 3.756, 17.812], [6.264, 1.509, 16.957], [2.56, 0.166, 17.291]]}, "structure_after_r2SCAN": {"cell_angstrom": [10.5, 10.5, 28.0], "elements": "O O Si Si O O O O O Si O O O Si Si Si O O Si O Si O O Si O Si O Si O O O O O O O Si Si O Si O Si Si Si O O O Si Si O Si O O O O Si O O Si O O O O O O Si O O O O O Si O Hf O O O O Hf Hf Hf O O O O O Hf O Hf O Hf O O O O Hf Hf O O Hf O O O Hf Hf Hf O O O O Hf O O Hf O O Hf Hf O O O O O O O O Hf O Hf O O O O Hf O O O Hf Hf O Hf O O Hf O Ca Ca O O Ca O Ca O Li O O Ca Li O Ca", "tags": "010111000101001111101011001110110110000000100001010000011011101101010011221212221111212121112222121211121222112221121122122111121112122122211212111111111111111", "positions_angstrom": [[4.548, 9.423, 6.091], [9.822, 3.454, 9.153], [1.286, 8.733, 8.7], [0.281, 2.213, 9.6], [6.253, 1.152, 12.296], [3.875, 1.255, 10.754], [8.358, 1.677, 8.261], [8.595, 7.397, 7.555], [8.01, 4.345, 7.366], [3.898, 6.208, 10.049], [7.079, 8.586, 5.602], [9.938, 1.04, 10.346], [4.397, 6.359, 8.478], [4.321, 5.8, 6.982], [3.809, 8.241, 12.179], [4.754, 0.636, 12.088], [9.169, 8.952, 9.798], [10.088, 4.638, 14.358], [9.986, 6.02, 15.244], [0.946, 1.65, 8.243], [9.352, 7.506, 8.993], [2.76, 8.645, 8.013], [6.035, 1.249, 9.521], [5.912, 4.399, 11.285], [8.089, 6.135, 5.375], [7.242, 4.876, 6.022], [4.419, 7.216, 13.26], [4.584, 2.088, 9.568], [3.437, 7.611, 10.705], [6.336, 0.711, 5.119], [5.226, 5.82, 10.885], [10.341, 5.007, 11.171], [6.229, 2.314, 7.159], [4.755, 9.52, 11.862], [1.737, 4.288, 12.698], [0.662, 1.818, 6.632], [0.393, 9.435, 6.025], [3.767, 2.085, 8.093], [6.037, 2.273, 5.561], [2.039, 2.406, 6.057], [8.977, 3.139, 7.83], [6.831, 1.205, 8.159], [10.188, 9.923, 10.637], [0.237, 0.528, 5.726], [6.647, 10.227, 7.538], [4.456, 2.57, 5.42], [3.451, 2.866, 6.676], [8.788, 5.63, 11.256], [1.895, 8.942, 5.584], [1.35, 4.461, 11.12], [9.952, 2.892, 6.548], [6.951, 3.549, 5.05], [3.434, 4.455, 6.958], [9.718, 8.455, 5.432], [8.378, 7.651, 5.967], [5.183, 3.509, 10.052], [1.354, 2.894, 10.588], [3.227, 8.516, 6.439], [10.205, 9.821, 12.205], [0.619, 7.065, 14.723], [3.853, 1.091, 13.341], [3.613, 6.975, 6.111], [7.57, 4.455, 11.17], [2.577, 5.213, 10.332], [6.135, 9.835, 6.041], [8.65, 6.335, 9.796], [0.512, 7.299, 8.877], [2.433, 8.765, 12.902], [0.296, 9.447, 7.638], [5.799, 5.492, 6.415], [0.89, 3.721, 14.021], [1.212, 9.62, 10.052], [2.05, -0.212, 21.351], [5.884, 8.542, 20.872], [9.495, 8.784, 17.628], [0.681, -0.208, 22.824], [1.888, 6.771, 19.26], [9.887, 1.537, 22.452], [2.049, 6.788, 21.35], [9.887, 8.536, 22.454], [2.056, 3.784, 15.071], [5.462, 3.931, 12.734], [4.664, 10.106, 18.756], [1.317, 10.06, 15.011], [5.93, 6.791, 22.83], [2.416, 8.244, 14.915], [8.741, -0.213, 22.88], [5.939, 5.157, 18.72], [3.162, 1.538, 21.068], [10.914, 4.96, 18.72], [4.177, 4.697, 18.018], [1.902, 8.223, 17.129], [0.682, 6.791, 22.825], [8.741, 3.288, 22.878], [4.634, 8.536, 22.455], [7.298, 6.788, 21.356], [4.111, 1.89, 17.77], [0.634, 5.044, 20.867], [10.616, 0.949, 15.534], [8.41, 1.538, 21.068], [3.454, 6.546, 15.606], [9.666, 1.007, 17.404], [8.441, 6.886, 17.489], [2.049, 3.288, 21.351], [5.92, 8.64, 18.803], [8.741, 6.787, 22.881], [5.93, -0.21, 22.829], [8.41, 5.039, 21.067], [4.826, 7.083, 18.244], [5.773, 1.412, 18.645], [8.412, 8.537, 21.068], [5.93, 3.29, 22.83], [4.634, 5.037, 22.456], [9.958, 5.577, 16.822], [1.798, 3.272, 19.249], [4.634, 1.537, 22.457], [8.127, -0.234, 17.006], [7.155, 6.88, 19.256], [0.635, 8.542, 20.868], [5.884, 5.043, 20.873], [7.227, 5.238, 17.26], [0.681, 3.289, 22.823], [3.489, 3.289, 22.878], [8.911, -0.124, 15.166], [8.678, 6.652, 12.443], [0.558, 1.764, 18.738], [6.707, 3.262, 19.142], [7.299, -0.213, 21.357], [7.256, -0.208, 19.132], [9.76, 3.353, 18.662], [8.595, 6.91, 15.326], [3.489, -0.212, 22.879], [3.054, 6.47, 17.558], [0.634, 1.543, 20.866], [3.163, 8.538, 21.064], [6.954, 8.492, 16.994], [9.886, 5.038, 22.453], [7.298, 3.288, 21.356], [5.883, 1.543, 20.872], [3.134, 3.36, 16.81], [4.569, 3.585, 15.526], [3.488, 6.788, 22.878], [0.617, 8.398, 18.72], [3.162, 5.038, 21.066], [1.771, 0.448, 12.749], [5.706, 2.205, 14.313], [1.813, 4.943, 17.303], [4.022, 9.177, 15.571], [9.349, 8.383, 13.654], [1.539, 1.755, 16.885], [3.786, 4.935, 13.895], [0.38, 2.161, 13.904], [7.468, 1.582, 11.072], [1.416, -0.2, 19.097], [9.835, 6.703, 19.012], [5.531, 7.622, 15.253], [8.096, 3.453, 17.754], [6.773, 1.259, 16.904], [3.062, -0.094, 17.222]]}, "run_times": ["melt and quench of 2 cells with the learned potential PET-MAD, 64 runs (159 atoms): 1,928 to 5,851 s each on 4 vCPUs (AMD EPYC, Intel Xeon).", "r²SCAN relaxation, 124 runs (159 atoms): 124 to 1,254 s each on 16 vCPUs (AMD EPYC, Intel Xeon).", "HSE06 single point, 4 runs (159 atoms): 362 to 1,818 s each on 16 vCPUs (AMD EPYC, Intel Xeon)."]}